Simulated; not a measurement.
{"title": "Selective deposition: binding and first reactions of Hf(OtBu)₄ [tetrakis(tert-butoxo)hafnium] on amorphous HfO₂ with 6.7 OH per nm²", "notation": "A star marks what is bound to the surface. OtBu is tert-butoxo.", "series": [{"series": "Selective deposition: Hf(OtBu)₄ [tetrakis(tert-butoxo)hafnium] on each surface", "what_changes": "the surface"}, {"series": "Selective deposition: each precursor on amorphous HfO₂ with 6.7 OH per nm²", "what_changes": "the precursor"}], "method": {"slab": "The slab was cut from a glass that the learned potential PET-MAD-S 1.6 quenched from the melt, and that r²SCAN+rVV10 relaxed to zero stress. Its lower part is held, and carries three split water molecules. That potential placed the water, and annealed the slab, and r²SCAN+rVV10 then chose among several forms. The cell holds 2 copies of that patch, and the counts and areas in its description are for one. For this record DFT relaxed all but the 98 held atoms of the slab's 210 (Hf₅₆H₂₈O₁₂₆), in a periodic cell of 15.25 by 15.68 Å at 91° (2.39 nm²) that is 35 Å high.", "dft": "Plane-wave PAW DFT, with a cutoff of 540 eV (around which the plane waves fade out), the Γ point alone, Gaussian smearing of 0.01 eV and a dipole correction. Each gas is one molecule in a box, at the same cutoff. Structures were converged on r²SCAN+rVV10's own forces, to 0.03 eV/Å unless a doubt says otherwise, by our optimiser, in which a learned potential only chooses the next point. Each energy is then a single point with a search for lower electronic states, magnetic ones included. The values in HSE06-D3(BJ), optB88-vdW, rev-vdW-DF2 and ωB97M-V are such single points on r²SCAN+rVV10's structures, and not those methods' own minima or saddles. The values on a finer k-mesh are single points on the same structures.", "search_for_poses": "Poses of the whole molecule were proposed by the learned potential PET-MAD-S 1.6.0 and another learned potential, from 240 starts and by brief heating. DFT relaxed 7 of the lowest. The bound state is the lowest that stayed whole, of those and of the reactions' own starts, and a lower one may exist.", "search_for_reactions": "The sorts of reaction were chosen by rule, from the molecule's groups and the face's sites. Each was searched with the potential PET-MAD (PET-MAD-S 1.6, learned from r²SCAN without spin), with D3(BJ) added, from many docked starts at a few sites of each kind and from the lowest poses, by climbing from half-made bonds and by driving them. A second search with a learned potential proposed further paths. DFT followed the likeliest paths of the likeliest sorts, going by their tops and by how firmly their products are held. A product is its own path's, and a lower one may lie at another site. A saddle has a negative curvature in DFT, and was followed down on both sides. No barrier was searched for between the gas, the bound state and a path's own start. A lower path, or another reaction altogether, may exist.", "warnings": "The optimiser's points go through the program's interface for dynamics, which can warn of a trajectory's energy whenever the search jumps to an unrelated structure. A real change of electronic state at a given structure shows against its single point, and is then listed as a doubt.", "states": "All of these are r²SCAN+rVV10's, unless a key names another method. An atom's number is its place in the cell, and a bonded neighbour is any atom within about 1.3 times the sum of the covalent radii, which at a saddle can be a mere contact. Energies count from the surface before the step, with any arriving gas far away. An imaginary wavenumber is from DFT's curvature along a direction that the optimiser's model gave, so its size is a lower limit. A slab's gap and edges are those of the whole thin slab at its k-points, surface states and underside included, so they aren't the material's own. Where a molecule has no bound empty level, its LUMO is a state of its box. The dipole is the whole cell's, and is positive where its positive end is on top. Lists of vibrations hold the other atoms still, and so can give a smaller imaginary one. Positions are those of the molecule and the atoms that hold it, with the vacuum along +z."}, "known_errors": ["This method's transition states missed our check against measurements: r²SCAN+rVV10 put 18 of 19, mostly of small molecules on silicon and metals, lower against the gas than experiments do, and was off by 0.38 eV on average (76% of their mean size, or 3.7 decades in a rate at 250 °C), and rev-vdW-DF2 by 0.30 eV (59%). A second check judged r²SCAN+rVV10's mean errors by pass marks that we fixed beforehand. Its measurements are mostly of small molecules, and its desorptions mostly of weakly bound ones, near 200 K. The 55 free-energy barriers to desorption from metals were 22% off, mostly too high, which passes, but is no better than guessing one value for all (rev-vdW-DF2 was 30% off, mostly too low, and misses). Without Au and Ag r²SCAN+rVV10's error is 32%, which would miss. The 31 on bare oxides and graphite were 18% off, which passes (rev-vdW-DF2 was 29% off, and misses). The 20 prefactors of desorption were 1.5 decades off, mostly too high, which only just passes, but is no better than guessing one value for all. The 16 free-energy barriers to a first reaction on metals were 26% off, mostly too low, which misses (rev-vdW-DF2 was 26% off, mostly too low, and misses). The 14 free-energy barriers to a layer's decomposition on metals were 51% off, mostly too high, which misses, and is no better than guessing one value for all (rev-vdW-DF2 was 50% off, and misses). The worst was four times too high, in a perfect layer that left its fragments no free site, and 3 more layers gave no value. The 10 chances that a precursor reacts at a collision were 4.2 decades off, too high in 8, which misses, and is no better than guessing one value for all (rev-vdW-DF2 was 4.0 decades off, too high in 8, and misses). About half of those references are our estimates from the dose that saturates a face, whereas the calculation is for its best site. The 12 chances that H₂ or CH₄ reacts at a collision with a metal were 1.6 decades off, too high in 12, which passes (rev-vdW-DF2 was 1.0 decades off, too high in 10, and passes). The 43 full layers' densities were 27% off, which misses. On metals the outcome was right for 42 of 43 molecules that react on heating, and 18 of 27 that leave whole, which misses. Another 5 of its slowest cases hadn't ended. No rate was checked for a precursor of Mo, Ru or Hf, on a native oxide, or for any precursor on a layer.", "In r²SCAN+rVV10, 39 bound states moved by 0.02 eV on average (1% of the binding), and by 0.2 eV at most. The tops of 34 fastest reactions moved by 0.11 eV (11% of the barrier): four were lower by 0.1 to 0.5 eV, and three were higher, the worst by 0.8 and 1.2 eV. Once a slower reaction's top fell by 0.5 eV, which made it the fastest. Both searches share their potentials and their rules for sites, so they can miss the same path.", "Outside the rates, energies are electronic ones, extrapolated to no smearing, with no zero-point, thermal or entropy terms and no spin–orbit coupling. They hold for this slab and coverage, and the slab's size wasn't varied for this case.", "The face is one ideal slab, without steps, defects or impurities other than any that its description names, and it carries one such molecule in each cell.", "These are calculated steps on ideal slabs, and no forecast of whether or where a film grows, even where the methods agree. A rule that we built on such steps called 22 of 50 published cases of selective deposition rightly (44%), where always saying “no selectivity” gets 25."], "doubts": ["This is one patch of 1.2 nm² of one glass, whose sites differ from each other and from other patches'."], "binding": {"value": {"quantity": "adsorption energy, which is negative where it binds. With its sign turned it's the barrier to desorption, if none lies in the way of adsorption", "eV": {"r²SCAN+rVV10": -2.5, "HSE06-D3(BJ)": -2.52, "optB88-vdW": -2.44, "rev-vdW-DF2": -1.85, "ωB97M-V": -2.71, "r²SCAN+rVV10 on a finer k-mesh": -2.5}, "agreement": "The slab's 5 methods with dispersion agree on the sign, and span 0.86 eV, or 34% of r²SCAN+rVV10's value."}, "relaxed_poses_above_the_lowest_in_r²SCAN+rVV10_eV": "0.00, 0.47, 0.50, 0.52, 0.60, 0.67, 0.84. These are the relaxations' own energies, before any search for a lower magnetic state.", "held_by": "2 bonds between its Hf and the face's O, 1 bond between its O and the face's Hf and 3 hydrogen bonds between its O and the face's H", "shortest_distances_Å": {"its Hf to the face's O": 2.16, "its O to the face's Hf": 2.27, "its O to the face's H": 1.61}, "its_most_stretched_bond": "Hf–O, by 17%", "states": {"the surface alone": {"bonded_neighbours_Å": {"O199": "H201 0.97, Hf141 2.00", "O205": "H207 0.96, Hf109 2.03"}, "bader_charges_e": {"O199": -1.28, "O205": -1.26}, "gap_eV": {"r²SCAN+rVV10": 4.28, "HSE06-D3(BJ)": 5.3}, "band_edges_from_the_vacuum_eV": {"r²SCAN+rVV10": {"highest_filled": -5.68, "lowest_empty": -1.39}, "HSE06-D3(BJ)": {"highest_filled": -6.37, "lowest_empty": -1.07}}, "dipole_e_Å": 0.91}, "the free molecule": {"bonded_neighbours_Å": {"Hf211": "O216 1.92, O258 1.92, O230 1.92, O244 1.92"}, "bader_charges_e": {"Hf211": 2.64}, "homo_lumo_gap_eV": {"r²SCAN+rVV10": 5.77, "HSE06-D3(BJ)": 6.29}}, "the bound molecule": {"bonded_neighbours_Å": {"O199": "H201 0.96, Hf141 2.16, Hf211 2.16", "O205": "H207 0.96, Hf109 2.11, Hf211 2.24", "Hf211": "O244 1.96, O216 2.00, O258 2.08, O199 2.16, O230 2.24, O205 2.24"}, "bader_charges_e": {"O199": -1.3, "O205": -1.29, "Hf211": 2.74, "sum over the atoms from the gas": 0.02}, "gap_eV": {"r²SCAN+rVV10": 4.28, "HSE06-D3(BJ)": 5.27}, "dipole_e_Å": 1.25}}, "vibrations": {"method": "r²SCAN+rVV10, harmonic, with imaginary wavenumbers written as negative", "moving_atoms": "C16H41HfO7", "zero_point_energy_less_the_reactants_eV": 0.18, "wavenumbers_per_cm": [3797, 3776, 3547, 3171, 3169, 3167, 3140, 3134, 3133, 3126, 3121, 3119, 3118, 3115, 3115, 3111, 3106, 3104, 3101, 3100, 3099, 3095, 3092, 3091, 3087, 3085, 3084, 3078, 3039, 3036, 3032, 3031, 3029, 3025, 3023, 3023, 3020, 3016, 3014, 3009, 2846, 1555, 1528, 1514, 1512, 1509, 1507, 1502, 1496, 1493, 1492, 1490, 1489, 1486, 1483, 1477, 1476, 1474, 1471, 1468, 1464, 1463, 1462, 1461, 1457, 1416, 1409, 1401, 1399, 1386, 1382, 1378, 1377, 1375, 1373, 1370, 1368, 1268, 1260, 1259, 1256, 1254, 1246, 1243, 1236, 1209, 1190, 1188, 1186, 1132, 1064, 1050, 1047, 1045, 1044, 1039, 1039, 1037, 999, 992, 976, 966, 955, 949, 948, 944, 932, 916, 916, 915, 912, 911, 907, 903, 902, 886, 883, 881, 835, 806, 782, 781, 773, 766, 635, 557, 535, 525, 517, 508, 504, 502, 496, 488, 484, 479, 475, 474, 464, 464, 458, 434, 418, 414, 405, 390, 387, 383, 379, 374, 365, 363, 357, 349, 337, 311, 307, 300, 294, 284, 277, 272, 264, 258, 257, 249, 248, 238, 237, 231, 212, 207, 198, 193, 189, 183, 174, 163, 158, 141, 130, 124, 120, 114, 103, 99, 87, 79, 75, 70, 55, 50, 40, 38, 32]}, "positions_Å": "Hf109 6.25 0.38 16.72; Hf141 9.94 -0.58 15.53; O199 9.68 1.28 16.60; H201 9.68 2.13 16.15; O205 7.42 0.40 18.48; H207 7.41 -0.49 18.84; Hf211 9.54 1.07 18.75; C212 12.55 1.09 20.99; C213 12.70 1.71 19.61; C214 13.73 0.93 18.81; C215 13.13 3.17 19.77; O216 11.45 1.66 18.91; H217 13.48 1.20 21.55; H218 11.75 1.58 21.54; H219 12.32 0.03 20.92; H220 13.38 -0.09 18.61; H221 14.68 0.87 19.34; H222 13.93 1.40 17.84; H223 13.29 3.63 18.79; H224 14.07 3.22 20.32; H225 12.38 3.73 20.31; C226 9.89 -3.41 17.65; C227 9.88 -2.16 18.53; C228 11.14 -2.15 19.37; C229 8.62 -2.28 19.39; O230 9.85 -0.92 17.77; H231 10.84 -3.51 17.15; H232 9.76 -4.29 18.29; H233 9.06 -3.39 16.94; H234 11.22 -3.06 19.98; H235 12.01 -2.10 18.71; H236 11.15 -1.29 20.04; H237 8.52 -1.43 20.04; H238 7.74 -2.39 18.74; H239 8.68 -3.17 20.01; C240 9.82 -0.88 22.48; C241 8.94 0.26 21.98; C242 7.46 -0.17 22.05; C243 9.14 1.47 22.90; O244 9.30 0.60 20.64; H245 9.54 -1.15 23.50; H246 9.71 -1.77 21.86; H247 10.87 -0.58 22.49; H248 7.30 -1.12 21.55; H249 6.81 0.58 21.60; H250 7.17 -0.30 23.09; H251 8.92 1.19 23.93; H252 10.17 1.82 22.86; H253 8.48 2.29 22.62; C254 9.46 4.18 20.60; C255 8.27 3.88 19.69; C256 7.77 5.19 19.08; C257 7.12 3.23 20.44; O258 8.72 2.98 18.65; H259 9.17 4.83 21.43; H260 9.88 3.26 21.01; H261 10.24 4.69 20.02; H262 7.28 5.78 19.86; H263 7.03 5.01 18.29; H264 8.57 5.79 18.66; H265 6.81 3.83 21.29; H266 7.40 2.24 20.78; H267 6.26 3.12 19.77"}, "reactions": [{"sort": "exchange of its OtBu with the face's O–H", "equation": "O–H* + Hf(OtBu)₄ → O–Hf(OtBu)₃* + tBuOH", "reacting_bonds": {"where_the_path's_search_began": "at an OH bonded to one Hf, with the proton of a neighbour, an OH bonded to one Hf", "bonds_to_form": ["H207–O216", "Hf211–O199"], "bonds_to_break": ["O205–H207"], "pairs_that_the_search_drew_together": ["H201–O205"], "bonds_free_to_break_or_stay": ["Hf211–O216", "O199–H201"]}, "outcome": "One saddle was found on the path.", "values": [{"quantity": "barrier, from the bound molecule to the highest saddle", "eV": {"r²SCAN+rVV10": 0.43, "HSE06-D3(BJ)": 0.38, "optB88-vdW": 0.39, "rev-vdW-DF2": 0.34, "ωB97M-V": 0.58, "r²SCAN+rVV10 on a finer k-mesh": 0.43}, "agreement": "The slab's 5 methods with dispersion span 0.24 eV, or 56% of r²SCAN+rVV10's value."}, {"quantity": "energy of the highest saddle, from the reactants apart", "eV": {"r²SCAN+rVV10": -2.08, "HSE06-D3(BJ)": -2.13, "optB88-vdW": -2.05, "rev-vdW-DF2": -1.5, "ωB97M-V": -2.12, "r²SCAN+rVV10 on a finer k-mesh": -2.08}, "agreement": "The slab's 5 methods with dispersion agree on the sign, and span 0.63 eV, or 30% of r²SCAN+rVV10's value."}, {"quantity": "reaction energy with all the products on the surface, from the reactants apart", "eV": {"r²SCAN+rVV10": -2.23, "HSE06-D3(BJ)": -2.33, "optB88-vdW": -2.23, "rev-vdW-DF2": -1.67, "ωB97M-V": -2.31, "r²SCAN+rVV10 on a finer k-mesh": -2.23}, "agreement": "The slab's 5 methods with dispersion agree on the sign, and span 0.66 eV, or 30% of r²SCAN+rVV10's value."}, {"quantity": "reaction energy with the by-product in the gas, from the reactants apart", "eV": {"r²SCAN+rVV10": -1.41, "HSE06-D3(BJ)": -1.52, "optB88-vdW": -1.36, "rev-vdW-DF2": -1.07, "ωB97M-V": -1.38, "r²SCAN+rVV10 on a finer k-mesh": -1.41}, "agreement": "The slab's 5 methods with dispersion agree on the sign, and span 0.45 eV, or 32% of r²SCAN+rVV10's value."}, {"quantity": "desorption energy of the by-product, which includes the surface's relaxation afterwards, with no barrier searched for", "eV": {"r²SCAN+rVV10": 0.82, "HSE06-D3(BJ)": 0.81, "optB88-vdW": 0.87, "rev-vdW-DF2": 0.6, "ωB97M-V": 0.93, "r²SCAN+rVV10 on a finer k-mesh": 0.82}, "agreement": "The slab's 5 methods with dispersion agree on the sign, and span 0.33 eV, or 40% of r²SCAN+rVV10's value."}], "states": [{"state": "the path's start", "is": "a minimum", "energy_eV": -2.44, "lengths_Å": {"H207–O216": 2.58, "Hf211–O199": 2.17, "O205–H207": 0.96, "H201–O205": 3.82, "Hf211–O216": 2.24, "O199–H201": 0.96}, "bonded_neighbours_Å": {"O199": "H201 0.96, Hf141 2.13, Hf211 2.17", "H201": "O199 0.96", "O205": "H207 0.96, Hf109 2.12, Hf211 2.25", "H207": "O205 0.96", "Hf211": "O244 1.96, O230 2.02, O258 2.05, O199 2.17, O216 2.24, O205 2.25", "O216": "C213 1.46, Hf211 2.24, Hf141 2.28"}, "bader_charges_e": {"O199": -1.3, "H201": 0.6, "O205": -1.29, "H207": 0.58, "Hf211": 2.74, "O216": -1.24, "sum over the atoms from the gas": 0.01}, "gap_eV": {"r²SCAN+rVV10": 4.27, "HSE06-D3(BJ)": 5.24}, "dipole_e_Å": 1.22, "other_bonds_since_the_reactants": "Hf141–O216 and O205–Hf211 formed"}, {"state": "the saddle", "is": "a saddle", "energy_eV": -2.08, "lengths_Å": {"H207–O216": 1.22, "Hf211–O199": 2.18, "O205–H207": 1.21, "H201–O205": 3.65, "Hf211–O216": 2.81, "O199–H201": 0.97}, "angles_deg": {"O205–H207–O216": 161, "Hf211–O216–H207": 56, "O216–Hf211–O199": 63, "H201–O199–Hf211": 113}, "imaginary_wavenumber_per_cm": 642, "bonded_neighbours_Å": {"O199": "H201 0.97, Hf141 2.14, Hf211 2.18", "H201": "O199 0.97", "O205": "H207 1.21, Hf109 2.07, Hf211 2.09", "H207": "O205 1.21, O216 1.22", "Hf211": "O244 1.95, O230 1.95, O258 2.08, O205 2.09, O199 2.18", "O216": "H207 1.22, C213 1.45, Hf141 2.33"}, "bader_charges_e": {"O199": -1.3, "H201": 0.6, "O205": -1.32, "H207": 0.61, "Hf211": 2.71, "O216": -1.23}, "gap_eV": {"r²SCAN+rVV10": 4.27, "HSE06-D3(BJ)": 5.25}, "dipole_e_Å": 1.25, "other_bonds_since_the_reactants": "Hf141–O216 formed"}, {"state": "the path's end", "is": "a minimum", "energy_eV": -2.23, "lengths_Å": {"H207–O216": 1.0, "Hf211–O199": 2.19, "O205–H207": 1.71, "H201–O205": 3.61, "Hf211–O216": 3.19, "O199–H201": 0.97}, "bonded_neighbours_Å": {"O199": "H201 0.97, Hf141 2.13, Hf211 2.19", "H201": "O199 0.97", "O205": "Hf109 2.00, Hf211 2.02", "H207": "O216 1.00", "Hf211": "O244 1.94, O230 1.95, O205 2.02, O258 2.11, O199 2.19", "O216": "H207 1.00, C213 1.46, Hf141 2.43"}, "bader_charges_e": {"O199": -1.3, "H201": 0.59, "O205": -1.32, "H207": 0.62, "Hf211": 2.69, "O216": -1.2}, "gap_eV": {"r²SCAN+rVV10": 4.3, "HSE06-D3(BJ)": 5.26}, "dipole_e_Å": 1.3, "other_bonds_since_the_reactants": "Hf141–O216 and O205–Hf211 formed"}, {"state": "the surface after the step", "is": "a minimum", "lengths_Å": {"Hf211–O199": 2.17, "H201–O205": 3.58, "O199–H201": 0.97}, "bonded_neighbours_Å": {"O199": "H201 0.97, Hf141 2.09, Hf211 2.17", "H201": "O199 0.97", "O205": "Hf109 1.95, Hf211 1.98", "Hf211": "O244 1.92, O230 1.97, O205 1.98, O258 2.14, O199 2.17"}, "bader_charges_e": {"O199": -1.3, "H201": 0.6, "O205": -1.29, "Hf211": 2.67}, "gap_eV": {"r²SCAN+rVV10": 4.28, "HSE06-D3(BJ)": 5.3}, "band_edges_from_the_vacuum_eV": {"r²SCAN+rVV10": {"highest_filled": -5.63, "lowest_empty": -1.35}, "HSE06-D3(BJ)": {"highest_filled": -6.34, "lowest_empty": -1.04}}, "dipole_e_Å": 0.98, "other_bonds_since_the_reactants": "O205–Hf211 formed"}, {"state": "the leaving gas", "is": "a molecule of C₄H₁₀O", "lengths_Å": {"H207–O216": 0.96}, "bonded_neighbours_Å": {"H207": "O216 0.96", "O216": "H207 0.96, C213 1.44"}, "bader_charges_e": {"H207": 0.55, "O216": -1.11}, "homo_lumo_gap_eV": {"r²SCAN+rVV10": 6.24, "HSE06-D3(BJ)": 6.83}}], "vibrations_at_its_top": {"method": "r²SCAN+rVV10, harmonic, with imaginary wavenumbers written as negative", "moving_atoms": "C16H40HfO6", "zero_point_energy_less_the_reactants_eV": 0.06, "wavenumbers_per_cm": [3696, 3293, 3159, 3149, 3146, 3145, 3134, 3129, 3123, 3122, 3118, 3114, 3111, 3108, 3102, 3100, 3099, 3098, 3096, 3093, 3093, 3090, 3089, 3085, 3084, 3084, 3037, 3031, 3030, 3028, 3025, 3025, 3024, 3020, 3017, 3014, 3013, 3005, 2690, 1571, 1521, 1515, 1514, 1511, 1500, 1498, 1496, 1494, 1493, 1489, 1488, 1485, 1485, 1482, 1480, 1478, 1473, 1473, 1471, 1470, 1460, 1460, 1458, 1454, 1408, 1406, 1404, 1400, 1395, 1381, 1379, 1376, 1374, 1373, 1371, 1370, 1364, 1261, 1260, 1257, 1250, 1249, 1247, 1243, 1241, 1213, 1207, 1190, 1188, 1138, 1053, 1051, 1047, 1046, 1041, 1039, 1037, 1034, 1034, 1024, 997, 959, 958, 954, 947, 945, 931, 926, 918, 916, 914, 909, 908, 905, 904, 903, 902, 793, 786, 777, 773, 753, 661, 563, 529, 525, 514, 502, 494, 483, 480, 475, 474, 465, 464, 461, 457, 434, 415, 391, 380, 376, 374, 370, 363, 357, 355, 354, 347, 342, 332, 313, 309, 299, 282, 281, 274, 264, 262, 256, 250, 247, 233, 211, 202, 193, 185, 180, 174, 163, 152, 129, 121, 114, 110, 110, 100, 95, 86, 80, 75, 70, 65, 55, 50, 43, 39, 30, -648]}, "positions_Å": {"the saddle": "Hf109 6.33 0.37 16.79; Hf141 9.93 -0.61 15.48; O199 9.82 1.13 16.73; H201 10.44 1.81 16.44; O205 7.74 0.18 18.28; H207 8.47 -0.72 17.92; Hf211 9.49 1.17 18.88; C212 9.20 -3.80 17.47; C213 9.51 -2.61 18.36; C214 10.91 -2.74 18.96; C215 8.44 -2.58 19.45; O216 9.47 -1.35 17.64; H217 8.99 -4.67 18.10; H218 8.33 -3.60 16.84; H219 10.06 -4.08 16.86; H220 11.65 -2.69 18.17; H221 11.01 -3.70 19.48; H222 11.09 -1.94 19.68; H223 8.45 -1.64 20.00; H224 8.60 -3.41 20.15; H225 7.46 -2.72 19.00; C226 9.61 4.75 20.20; C227 8.29 4.06 19.89; C228 7.38 4.96 19.08; C229 7.58 3.64 21.17; O230 8.58 2.88 19.12; H231 10.15 4.96 19.27; H232 9.44 5.69 20.73; H233 10.24 4.11 20.82; H234 7.24 5.92 19.59; H235 7.77 5.15 18.08; H236 6.39 4.51 18.95; H237 6.68 3.08 20.93; H238 8.23 3.01 21.78; H239 7.31 4.52 21.75; C240 10.08 1.11 22.92; C241 9.40 0.07 22.04; C242 10.03 -1.30 22.34; C243 7.90 0.01 22.32; O244 9.59 0.42 20.68; H245 9.86 0.92 23.98; H246 11.17 1.07 22.79; H247 9.74 2.12 22.68; H248 11.10 -1.29 22.11; H249 9.56 -2.09 21.77; H250 9.92 -1.53 23.40; H251 7.72 -0.26 23.36; H252 7.44 0.98 22.13; H253 7.42 -0.73 21.68; C254 13.92 1.86 18.62; C255 12.71 1.64 19.54; C256 12.70 2.72 20.61; C257 12.84 0.26 20.17; O258 11.49 1.71 18.79; H259 14.84 1.69 19.18; H260 13.91 1.14 17.80; H261 13.95 2.87 18.22; H262 13.62 2.73 21.19; H263 11.86 2.57 21.30; H264 12.58 3.71 20.15; H265 13.74 0.19 20.79; H266 12.92 -0.50 19.38; H267 11.97 0.04 20.77", "the surface after the step": "Hf109 6.41 0.43 16.88; Hf141 9.96 -0.65 15.32; O199 10.13 0.28 17.18; H201 11.04 0.57 17.34; O205 7.63 0.37 18.40; Hf211 9.33 1.16 19.00; C226 9.88 4.76 20.12; C227 8.50 4.11 20.01; C228 7.47 5.06 19.43; C229 8.05 3.61 21.38; O230 8.61 2.98 19.13; H231 10.23 5.05 19.13; H232 9.84 5.65 20.76; H233 10.59 4.06 20.54; H234 7.42 5.98 20.02; H235 7.70 5.32 18.40; H236 6.48 4.60 19.44; H237 7.09 3.09 21.30; H238 8.78 2.90 21.79; H239 7.94 4.44 22.08; C240 9.69 -0.84 22.79; C241 8.83 -0.71 21.53; C242 8.82 -2.02 20.75; C243 7.41 -0.28 21.88; O244 9.42 0.29 20.71; H245 9.28 -1.60 23.46; H246 10.71 -1.12 22.53; H247 9.72 0.12 23.32; H248 9.84 -2.32 20.49; H249 8.26 -1.89 19.82; H250 8.36 -2.82 21.33; H251 6.92 -1.04 22.50; H252 7.43 0.66 22.42; H253 6.83 -0.15 20.96; C254 13.82 1.75 18.96; C255 12.54 1.23 19.62; C256 12.46 1.74 21.06; C257 12.57 -0.30 19.61; O258 11.40 1.69 18.89; H259 14.69 1.47 19.56; H260 13.95 1.31 17.97; H261 13.79 2.83 18.88; H262 13.29 1.37 21.66; H263 11.53 1.42 21.52; H264 12.50 2.83 21.06; H265 13.44 -0.69 20.14; H266 12.62 -0.68 18.58; H267 11.67 -0.70 20.08"}, "notes_on_the_results": {"doubts": ["A neighbouring proton served, and at the path's end its group hasn't got the reacting group's own in return."]}}, {"sort": "scission of its Hf–OtBu bond", "equation": "Hf(OtBu)₄ → Hf(OtBu)₃* + OtBu*", "outcome": "All the structures that it had calculated, on any proposed path, were then linked to their near neighbours. The top that is given is the highest structure on the lowest such chain from the whole molecule to a product of this sort, perhaps at another site. That product lies at about -1.8 eV in r²SCAN+rVV10, but the products that are given are the first search's. Any doubts or notes on a saddle or a path are the first search's. The product has a lower form, which a learned potential found and DFT relaxed, and the way to it wasn't calculated. The reaction energy is that form's.", "doubts": ["Its top is the highest structure on the lowest way through all that DFT's search calculated, and may be no true saddle."], "values": [{"quantity": "barrier, from the bound molecule to the approximate top", "eV": {"r²SCAN+rVV10": 0.94, "HSE06-D3(BJ)": 0.95, "optB88-vdW": 0.9, "rev-vdW-DF2": 0.96, "ωB97M-V": 0.92, "r²SCAN+rVV10 on a finer k-mesh": 0.94}, "agreement": "The slab's 5 methods with dispersion span 0.06 eV, or 6% of r²SCAN+rVV10's value."}, {"quantity": "energy of the approximate top, from the reactants apart", "eV": {"r²SCAN+rVV10": -1.57, "HSE06-D3(BJ)": -1.57, "optB88-vdW": -1.54, "rev-vdW-DF2": -0.89, "ωB97M-V": -1.79, "r²SCAN+rVV10 on a finer k-mesh": -1.57}, "agreement": "The slab's 5 methods with dispersion agree on the sign, and span 0.90 eV, or 57% of r²SCAN+rVV10's value."}, {"quantity": "reaction energy with all the products on the surface, from the reactants apart", "eV": {"r²SCAN+rVV10": -1.97, "HSE06-D3(BJ)": -2.08, "optB88-vdW": -1.93, "rev-vdW-DF2": -1.23, "ωB97M-V": -2.18, "r²SCAN+rVV10 on a finer k-mesh": -1.97}, "agreement": "The slab's 5 methods with dispersion agree on the sign, and span 0.95 eV, or 48% of r²SCAN+rVV10's value."}], "notes": ["Where two minima follow each other on the path, the saddle between them wasn't located. They can differ in conformation or in bonding."], "states": [{"state": "the approximate top", "lengths_Å": {"Hf211–O154": 2.17, "O230–Hf145": 2.06, "Hf211–O230": 2.79, "O154–Hf145": 2.28}, "bonded_neighbours_Å": {"Hf145": "O230 2.06, O152 2.06, O125 2.06, O118 2.09, O131 2.24, O154 2.28, O134 2.29", "O154": "H210 0.97, Hf211 2.17, Hf145 2.28, Hf147 2.37", "Hf211": "O244 1.91, O258 1.98, O216 2.02, O154 2.17, O200 2.36", "O230": "C227 1.44, Hf145 2.06"}, "bader_charges_e": {"Hf145": 2.72, "O154": -1.32, "Hf211": 2.7, "O230": -1.23}, "gap_eV": {"r²SCAN+rVV10": 4.26, "HSE06-D3(BJ)": 5.28}, "dipole_e_Å": 1.1}, {"state": "the settled product", "bonded_neighbours_Å": {"O133": "Hf211 2.28, Hf137 2.30, Hf146 2.36, Hf141 2.42", "Hf141": "O216 2.00, O159 2.06, O139 2.11, O199 2.14, O121 2.21, O111 2.41, O133 2.42", "Hf211": "O230 1.92, O258 1.93, O199 2.08, O244 2.16, O153 2.27, O133 2.28", "O216": "C213 1.42, Hf141 2.00"}, "bader_charges_e": {"O133": -1.41, "Hf141": 2.75, "Hf211": 2.69, "O216": -1.23}, "gap_eV": {"r²SCAN+rVV10": 4.24, "HSE06-D3(BJ)": 5.33}, "dipole_e_Å": 1.02}]}], "rates": {"about": "Rates are by transition-state theory, from each named method's energies on r²SCAN+rVV10's structures, with a value for each temperature. The spread is the range of the methods' logarithms. rev-vdW-DF2 and optB88-vdW are close kin, so their agreement shows little. Gases are ideal, with their translation, rigid rotation, symmetry number and spin. Calculated vibrations are r²SCAN+rVV10's harmonic ones, of the whole molecule and of the surface's light atoms that it engages. A small imaginary one counts as real, and any under 50 cm⁻¹ is raised to that. Estimated vibrations come from a rule of ours, which turns a gas's rigid motions into soft vibrations and is fitted to calculated ones, so their prefactors are only typical ones. On 919 calculated states, most of them outside that fit, it misses the free energy's thermal part by 12% on average (about 13-fold in a rate at 280 °C), and by far more with bulky ligands, so it's shifted to match a like calculated state where there is one. Every site is taken to cover 0.2 nm², to match the calculated one, to ignore its neighbours and to trap each molecule that strikes it while it's empty. Desorption follows from that by detailed balance. “At once” marks a constant over kT/h, about 10¹³ s⁻¹, where this theory fails and no spread is given. A reaction's rate is how fast an unreacted site is converted for good, if that were its only reaction. A product can fall back until its by-product leaves, or until a further step uses it up, which is assumed to take a second. Only the time that a site spends unreacted is counted, so a rate can exceed that step's. The rate includes the wait for a molecule, so it can't exceed the collisions, and methods that all reach that limit may still differ on the barrier. Tunnelling, other conformers and a weakly bound molecule's free gliding are left out, so the spread isn't the whole error. These are single steps on an ideal face, and not rates of growth.", "celsius": [150, 250, 350, 450], "gas_pressure_Pa": 10, "log10_collisions_with_a_site_per_second": [4.1, 4.0, 4.0, 4.0], "the_whole_molecule": {"vibrations": "calculated", "entropy_of_adsorption_J_per_mol_K_at_250_C_and_1_bar": -336, "desorption": {"log10_prefactor_per_second_at_250_C": 25.4, "arrhenius_activation_energy_eV_at_250_C": {"r²SCAN+rVV10": 2.39, "rev-vdW-DF2": 1.73, "optB88-vdW": 2.33, "HSE06-D3(BJ)": 2.4, "ωB97M-V": 2.59}, "log10_rate_constant_per_second": {"r²SCAN+rVV10": [-3.1, 2.4, 6.1, 8.7], "rev-vdW-DF2": [4.8, 8.7, 11.4, "at once"], "optB88-vdW": [-2.4, 3.0, 6.5, 9.1], "HSE06-D3(BJ)": [-3.2, 2.3, 6.0, 8.6], "ωB97M-V": [-5.5, 0.4, 4.4, 7.3], "spread": [10.3, 8.3, 7.0, null]}}, "log10_share_of_sites_taken_if_it_did_not_react": {"r²SCAN+rVV10": [0.0, 0.0, -2.1, -4.7], "rev-vdW-DF2": [-0.8, -4.7, -7.4, -9.3], "optB88-vdW": [0.0, 0.0, -2.6, -5.2], "HSE06-D3(BJ)": [0.0, 0.0, -2.0, -4.7], "ωB97M-V": [0.0, 0.0, -0.6, -3.3], "spread": [0.8, 4.7, 6.8, 6.0]}}, "reactions": [{"equation": "O–H* + Hf(OtBu)₄ → O–Hf(OtBu)₃* + tBuOH", "vibrations": "calculated", "over_its_transition_state_from_the_bound_molecule": {"log10_prefactor_per_second_at_250_C": 13.3, "arrhenius_activation_energy_eV_at_250_C": {"r²SCAN+rVV10": 0.32, "rev-vdW-DF2": 0.23, "optB88-vdW": 0.28, "HSE06-D3(BJ)": 0.27, "ωB97M-V": 0.47}, "log10_rate_constant_per_second": {"r²SCAN+rVV10": [9.5, 10.3, 10.8, 11.1], "rev-vdW-DF2": [10.6, 11.1, 11.5, 11.7], "optB88-vdW": [9.9, 10.6, 11.0, 11.3], "HSE06-D3(BJ)": [10.1, 10.7, 11.1, 11.4], "ωB97M-V": [7.7, 8.8, 9.5, 10.0], "spread": [2.9, 2.3, 2.0, 1.7]}}, "log10_reverse_rate_constant_per_second": {"r²SCAN+rVV10": [11.4, 11.5, 11.6, 11.7], "rev-vdW-DF2": [11.3, 11.4, 11.5, 11.6], "optB88-vdW": [11.1, 11.3, 11.4, 11.5], "HSE06-D3(BJ)": [10.9, 11.1, 11.3, 11.4], "ωB97M-V": [11.0, 11.2, 11.3, 11.5], "spread": [0.5, 0.4, 0.3, 0.3]}, "desorption_of_its_by_product": {"log10_prefactor_per_second_at_250_C": 19.1, "arrhenius_activation_energy_eV_at_250_C": {"r²SCAN+rVV10": 0.71, "optB88-vdW": 0.76, "HSE06-D3(BJ)": 0.7, "ωB97M-V": 0.82}, "log10_rate_constant_per_second": {"r²SCAN+rVV10": [10.6, 12.2, "at once", "at once"], "rev-vdW-DF2": ["at once", "at once", "at once", "at once"], "optB88-vdW": [10.0, 11.8, 12.9, "at once"], "HSE06-D3(BJ)": [10.7, 12.3, "at once", "at once"], "ωB97M-V": [9.3, 11.2, 12.4, "at once"]}}, "log10_chance_that_a_colliding_molecule_reacts_before_it_leaves": {"r²SCAN+rVV10": [0.0, 0.0, 0.0, 0.0], "rev-vdW-DF2": [0.0, 0.0, -0.3, -1.6], "optB88-vdW": [0.0, 0.0, 0.0, 0.0], "HSE06-D3(BJ)": [0.0, 0.0, 0.0, 0.0], "ωB97M-V": [0.0, 0.0, 0.0, 0.0], "spread": [0.0, 0.0, 0.3, 1.6]}, "log10_rate_per_site_per_second_if_it_were_the_only_reaction": {"r²SCAN+rVV10": [4.1, 4.0, 4.0, 4.0], "rev-vdW-DF2": [4.1, 4.0, 3.7, 2.4], "optB88-vdW": [4.1, 4.0, 4.0, 4.0], "HSE06-D3(BJ)": [4.1, 4.0, 4.0, 4.0], "ωB97M-V": [4.1, 4.0, 4.0, 4.0], "spread": [0.0, 0.0, 0.3, 1.6]}}, {"equation": "Hf(OtBu)₄ → Hf(OtBu)₃* + OtBu*", "note": "An approximate top stands in for its transition state, so its rate is rough. By r²SCAN+rVV10 at 150 °C its product mostly falls back, so its rate rests on the assumed further step, and would be higher if that is quicker.", "vibrations": "calculated and estimated", "over_its_transition_state_from_the_bound_molecule": {"log10_prefactor_per_second_at_250_C": 12.7, "log10_rate_constant_per_second": {"r²SCAN+rVV10": [1.1, 3.3, 4.8, 5.9], "rev-vdW-DF2": [0.9, 3.1, 4.7, 5.8], "optB88-vdW": [1.5, 3.6, 5.1, 6.1], "HSE06-D3(BJ)": [1.0, 3.2, 4.7, 5.9], "ωB97M-V": [1.3, 3.5, 5.0, 6.0], "spread": [0.6, 0.5, 0.4, 0.3]}}, "log10_rate_per_site_per_second_if_it_were_the_only_reaction": {"r²SCAN+rVV10": [-4.9, -4.0, -5.4, -7.6], "rev-vdW-DF2": [-6.6, -9.4, -11.3, -12.7], "optB88-vdW": [-4.7, -3.8, -5.7, -7.8], "HSE06-D3(BJ)": [-3.7, -3.0, -4.4, -6.8], "ωB97M-V": [-4.9, -3.9, -3.8, -6.1], "spread": [2.9, 6.4, 7.5, 6.6]}}]}, "run_times": ["placing of the adsorbate's starts, by geometry alone: 15 s on 4 vCPUs (AMD EPYC).", "relaxations with a learned potential, and not DFT, 2 runs (267 atoms): 3 to 80 s each on one shared H100.", "anneals by molecular dynamics, and relaxations with a learned potential, and not DFT, 3 runs (252 to 267 atoms): 51 to 66 s each on one shared H100.", "search for poses with the learned potential PET-MAD-S 1.6.0 and D3 (267 atoms): 4,556 s on 16 vCPUs (Intel Xeon).", "r²SCAN+rVV10 relaxation, with the learned potential PET-MAD choosing the steps, 14 runs (210 to 267 atoms): 165 to 714 s each on 16 vCPUs (AMD EPYC, Intel Xeon).", "r²SCAN+rVV10 single point, with a search for lower electronic states, 18 runs (210 to 267 atoms): 387 to 1,180 s each on 16 vCPUs (AMD EPYC, Intel Xeon).", "r²SCAN+rVV10 relaxation of a molecule in the DFT code, with the learned potential PET-MAD choosing the steps (57 atoms): 172 s on 16 vCPUs (AMD EPYC).", "r²SCAN+rVV10 single point of a molecule in the DFT code, with a search for lower electronic states, 2 runs (57 atoms): 72 to 108 s each on 16 vCPUs (AMD EPYC).", "search for the step's paths with the learned potential PET-MAD and D3(BJ) (267 atoms): 6,889 s on 16 vCPUs (Intel Xeon).", "first guesses at the step's saddles with the learned potential PET-MAD and D3(BJ), 2 runs (267 atoms): 1,739 to 1,807 s each on 16 vCPUs (AMD EPYC).", "searches for saddles and their ends with a learned potential, and not DFT, 6 runs (267 atoms): 43 to 880 s each on one shared H100.", "turning groups about their bonds, with no energies, 2 runs: 5 s each on 4 vCPUs (AMD EPYC).", "checks of the proposed structures with the learned potential PET-MAD and D3(BJ), 2 runs (267 atoms): 1,976 to 2,931 s each on 8 vCPUs (AMD EPYC).", "search for the step's paths with the learned potential PET-MAD and D3(BJ) (267 atoms): 14,551 s on 32 vCPUs (AMD EPYC).", "r²SCAN+rVV10 search for saddles and their ends in the DFT code, with the learned potential PET-MAD choosing the steps, 2 runs (267 atoms): 7,498 to 20,719 s each on 16 vCPUs (AMD EPYC).", "r²SCAN+rVV10 relaxation of a molecule in the DFT code, with the learned potential PET-MAD choosing the steps (15 atoms): 47 s on 8 vCPUs (AMD EPYC).", "r²SCAN+rVV10 single point of a molecule in the DFT code, with a search for lower electronic states, 2 runs (15 atoms): 36 to 44 s each on 8 vCPUs (AMD EPYC).", "rev-vdW-DF2 single point of a molecule in the DFT code, with a search for lower electronic states (57 atoms): 38 s on 16 vCPUs (AMD EPYC).", "optB88-vdW single point of a molecule in the DFT code, with a search for lower electronic states (57 atoms): 37 s on 16 vCPUs (AMD EPYC).", "HSE06-D3(BJ) single point of a molecule in the DFT code, with a search for lower electronic states (57 atoms): 13 s on one H200.", "ωB97M-V single point of a molecule in the DFT code, with a search for lower electronic states (57 atoms): 29 s on one H200.", "rev-vdW-DF2 single point of a molecule in the DFT code, with a search for lower electronic states (15 atoms): 30 s on 8 vCPUs (AMD EPYC).", "optB88-vdW single point of a molecule in the DFT code, with a search for lower electronic states (15 atoms): 30 s on 8 vCPUs (AMD EPYC).", "HSE06-D3(BJ) single point of a molecule in the DFT code, with a search for lower electronic states (15 atoms): 43 s on 8 vCPUs (AMD EPYC).", "ωB97M-V single point of a molecule in the DFT code, with a search for lower electronic states (15 atoms): 99 s on 8 vCPUs (AMD EPYC).", "rev-vdW-DF2 single point, with a search for lower electronic states, 3 runs (210 to 267 atoms): 229 to 373 s each on 16 vCPUs (AMD EPYC).", "optB88-vdW single point, with a search for lower electronic states, 3 runs (210 to 267 atoms): 251 to 377 s each on 16 vCPUs (AMD EPYC).", "HSE06-D3(BJ) single point, with a search for lower electronic states, 3 runs (210 to 267 atoms): 45 to 50 s each on one H200.", "ωB97M-V single point, with a search for lower electronic states, 3 runs (210 to 267 atoms): 153 to 160 s each on one H200.", "a run of the DFT code that needed more memory, 3 runs (210 to 267 atoms): 1,127 to 3,138 s each on 32 vCPUs (AMD EPYC, Intel Xeon).", "r²SCAN+rVV10 single point, with a search for lower electronic states, 2 runs (210 to 267 atoms): 600 to 683 s each on 60 vCPUs (AMD EPYC, Intel Xeon).", "rev-vdW-DF2 single points on 4 structures in the DFT code, with a search for lower electronic states, 2 runs (267 atoms): 1,493 to 1,540 s each on 16 vCPUs (AMD EPYC).", "optB88-vdW single points on 4 structures in the DFT code, with a search for lower electronic states, 2 runs (267 atoms): 1,213 to 1,478 s each on 16 vCPUs (AMD EPYC).", "HSE06-D3(BJ) single points on 4 structures in the DFT code, with a search for lower electronic states, 2 runs (267 atoms): 188 to 206 s each on one H200.", "ωB97M-V single points on 4 structures in the DFT code, with a search for lower electronic states, 2 runs (267 atoms): 662 to 689 s each on one H200.", "r²SCAN+rVV10 single points on 4 structures in the DFT code, with a search for lower electronic states (267 atoms): 3,639 s on 32 vCPUs (AMD EPYC).", "r²SCAN+rVV10 single point, with a search for lower electronic states, 4 runs (210 to 267 atoms): 236 to 1,172 s each on 32 vCPUs (AMD EPYC, Intel Xeon).", "r²SCAN+rVV10 single points on 4 structures in the DFT code, with a search for lower electronic states (267 atoms): 3,304 s on 60 vCPUs (Intel Xeon).", "r²SCAN+rVV10 force constants by finite differences in the DFT code, 23 runs (57 to 267 atoms): 1,674 to 7,199 s each on 16 vCPUs (AMD EPYC, Intel Xeon).", "r²SCAN+rVV10 force constants by finite differences in the DFT code (15 atoms): 600 s on 8 vCPUs (AMD EPYC).", "r²SCAN+rVV10 relaxation, with the learned potential PET-MAD choosing the steps (210 atoms): 169 s on 32 vCPUs (Intel Xeon).", "r²SCAN+rVV10 force constants by finite differences in the DFT code, 6 runs (210 to 267 atoms): 977 to 2,936 s each on 32 vCPUs (AMD EPYC, Intel Xeon).", "rev-vdW-DF2 single point, with a search for lower electronic states (267 atoms): 168 s on 32 vCPUs (AMD EPYC).", "optB88-vdW single point, with a search for lower electronic states (267 atoms): 242 s on 32 vCPUs (AMD EPYC).", "HSE06-D3(BJ) single point, with a search for lower electronic states (267 atoms): 56 s on one H100.", "ωB97M-V single point, with a search for lower electronic states (267 atoms): 190 s on one H100."]}